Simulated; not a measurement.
{"formula": "CuAlGeTe4", "space_group": "I-4", "property": "band gap", "method": {"name": "HSE06, without phonons or spin–orbit coupling, but for the values that name the coupling", "program": "dft", "known_error": "In our tests on 80 compounds of Cu or Ag, HSE06 missed the measured gap by 0.35 eV on average, and was usually too narrow."}, "notes": ["The change that spin–orbit coupling makes to the gap is from HSE06 made self-consistent with it.", "Coordinates of k are in the reciprocal axes of the conventional cell."], "values": {"band_gap_eV": 0.78, "gap_type": "indirect", "valence_top_at": "Γ", "conduction_bottom_at": "zone-boundary point k = (0, 0, 1)", "least_direct_gap_eV": 1.33, "least_direct_gap_at": "Γ", "band_gap_with_spin_orbit_eV": 0.53, "least_direct_gap_with_spin_orbit_eV": 1.05}, "structure": {"cell": {"a": 5.917, "c": 11.634}, "sites": [["Cu", "2a", 0, 0, 0], ["Al", "2c", 0, 0.5, 0.25], ["Ge", "2b", 0, 0, 0.5], ["Te", "8g", 0.2287, 0.2659, 0.8679]], "relaxed_in": "r²SCAN+rVV10", "starting_structure": "a calculated one, made by putting other elements into a structure from the Materials Project or the Crystallography Open Database and relaxing it with the learned potential PET-OMat"}, "ground_state": {"method": "r²SCAN+rVV10", "program": "dft", "energy_above_hull_meV_per_atom": 0, "band_gap_eV": 0.34, "band_gap_with_spin_orbit_eV": 0.14, "magnetic_order": "none"}, "run_times": {"this_property": ["HSE06 single point with band energies (7 atoms, 75 k-points, bands at 3 k-points): 20 s on 16 vCPUs (AMD EPYC).", "HSE06 single point (7 atoms, 75 k-points): 31 s on 16 vCPUs (AMD EPYC).", "HSE06 single point (7 atoms, 16 k-points): 15 s on 16 vCPUs (Intel Xeon).", "HSE06+SOC single point (7 atoms, 16 k-points): 47 s on 16 vCPUs (Intel Xeon).", "Together these used 30 vCPU-minutes."]}}